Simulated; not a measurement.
{"series": "Crystals of Sn with 1 ligand bound by 2 N", "what_changes": "the ligands, or the crystal's form", "about": "These values are gathered from the members' own records, and the series may have further members that aren't given here. A pair of members is compared in the methods that have both. The methods disagree on it if two put it in opposite orders, each by more than any stated margin, and it's otherwise too close to tell if one is within that margin. Signs are counted likewise. A percentage is null where the mean size is within the margin. Agreement between methods doesn't show that they're right.", "quantities": [{"quantity": "the static energy of sublimation, in kJ/mol", "methods_and_checks": ["Plane-wave PAW DFT in VASP 6.6.1, at 520 eV, without spin–orbit coupling. rev-vdW-DF2 relaxed the crystal, with its cell and in its starting symmetry unless a mode at Γ proved clearly unstable, and the free molecule. r²SCAN-D4, r²SCAN+rVV10 and, in all but the dearest crystals, PBE0-D4 are single points on those structures. The compound is taken to stay this crystal and to evaporate whole: melting, other crystal forms, the loss of a ligand and decomposition weren't calculated, so a value doesn't show that it can be sublimed. In a check against measurements, rev-vdW-DF2 met our marks for enthalpies and temperatures, but missed our mark for changes between like compounds. They're mostly halides, carbonyls, cyclopentadienyls and β-diketonates, with no amide or alkoxide. Some vibrations, single points and gases' shapes were redone after its first scores. On 69 measured crystals the enthalpy's mean error was 13% in rev-vdW-DF2, 13% in r²SCAN-D4, 19% in r²SCAN+rVV10 and 11% in PBE0-D4, with biases of +8%, +3%, +17% and +3%. Part of that is the measurements', as two of one compound differ by 13% on average, in the 39 that have several. In rev-vdW-DF2 the change between 92 like pairs was off by 14 kJ/mol (81% of its mean size), with the right sign in 40 of the 53 changes of 10 kJ/mol or more. On 29, the kelvins at which a measured pressure is reached were off by 8%, 12%, 8% and 12%, in that order of methods, and the pressures by a mean 1.0, 1.6, 1.0 and 1.7 powers of ten. For the 16 metal-organics, hypothetical packings included, log10 of the calculated pressure over the measured one averaged +1.2, +1.9, +0.1 and +2.4, and 9 M(acac)3's entropies of sublimation were 12 to 20% too high, which r²SCAN+rVV10's high enthalpies offset. Hypothetical packings were off by 24% in 25 enthalpies and 15% in 6 temperatures, in rev-vdW-DF2. The worst temperature, ZrBr4's, was off by -44%."], "members": [{"member": "Sn(C12H26N2) (C12H26N2 is CC([N-]C(C)(C)C)C(C)[N-]C(C)(C)C) in P2_1/c, COD 4324602", "rev-vdW-DF2": 99.5, "r²SCAN-D4": 91.2, "r²SCAN+rVV10": 105.0, "PBE0-D4": 94.1}, {"member": "Sn(C14H22N2) in Cmcm, COD 7029263", "note": "One k-point may be too few for the crystal's vibrations (its gap is 1.9 eV, and their cell has forces of up to 0.04 eV/Å), so the entropy and its lowest modes are less sure.", "rev-vdW-DF2": 112.2, "r²SCAN-D4": 107.2, "r²SCAN+rVV10": 118.1, "PBE0-D4": 117.0}], "agreement": {"margin": 2.0, "all methods": {"on_each_member's_sign": {"agree": 2, "disagree": 0}, "on_each_pair's_order": {"agree": 1, "disagree": 0}}, "r²SCAN-D4 against rev-vdW-DF2": {"on_each_member's_sign": {"agree": 2, "disagree": 0}, "on_each_pair's_order": {"agree": 1, "disagree": 0}, "mean_difference": -6.65, "mean_absolute_difference_as_percent_of_the_mean_size": 6.3, "mean_absolute_difference_in_changes_between_members_as_percent_of_their_mean_size": 26.0}, "r²SCAN+rVV10 against rev-vdW-DF2": {"on_each_member's_sign": {"agree": 2, "disagree": 0}, "on_each_pair's_order": {"agree": 1, "disagree": 0}, "mean_difference": 5.7, "mean_absolute_difference_as_percent_of_the_mean_size": 5.4, "mean_absolute_difference_in_changes_between_members_as_percent_of_their_mean_size": 3.1}, "PBE0-D4 against rev-vdW-DF2": {"on_each_member's_sign": {"agree": 2, "disagree": 0}, "on_each_pair's_order": {"agree": 1, "disagree": 0}, "mean_difference": -0.3, "mean_absolute_difference_as_percent_of_the_mean_size": 4.8, "mean_absolute_difference_in_changes_between_members_as_percent_of_their_mean_size": 80.3}}}]}